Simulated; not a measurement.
{"series": "A film of a polar (Pca2₁) fluorite-type crystal (001), 10 cation planes thick, at the polar bulk's lattice, between Ti-ended TiN(111) electrodes", "what_changes": "the film", "about": "These values are gathered from the members' own records, and the series may have further members that aren't given here. A pair of members is compared in the methods that have both. The methods disagree on it if two put it in opposite orders, each by more than any stated margin, and it's otherwise too close to tell if one is within that margin. Signs are counted likewise. A percentage is null where the mean size is within the margin. Agreement between methods doesn't show that they're right.", "quantities": [{"quantity": "the electron barrier at the top electrode, with the polarisation pointing towards it, with HSE06's band edges, in eV", "methods_and_checks": ["Each is a shorted, periodic stack at 0 K, relaxed in r²SCAN+rVV10 in VASP from one domain, with interfaces that the learned potential PET-MAD proposed. The other methods are single points on that structure. The electrodes are strained onto the film, by amounts and in cells that can differ between members. An alloy is one ordered arrangement. A stack with an electrode of pure Fe, Co or Ni has collinear spin, and any other has no spin, even if it's magnetic. A barrier is the distance from the Fermi level to the film's band edge, extrapolated to its outermost cations along the straight line of the electrostatic potential at its middle's atoms, whose slope is the field. In a polar (001) fluorite that line is fitted with a tail from each face, which falls to 31% a plane, so its field is the one that the middle would have without the faces' distortions. The values with HSE06's edges are r²SCAN+rVV10's, moved by HSE06's shift of the edge in the film's bulk, so for one bulk their changes are r²SCAN+rVV10's own. These ideal interfaces miss our marks against measured ones, which are rough, oxidised and full of defects. Our 52 barriers with HSE06's edges are a mean of 0.6 eV (28%) off, counting three that we couldn't calculate as wholly wrong, and their changes between electrodes 0.47 eV (94%), with 71% of signs right. In GaN the Fermi level always came out too near the valence band, by up to 1.2 eV. In our own tests, HSE06 in the whole stack differed from its edges alone by a mean of 0.15 eV, and by up to 0.7 (25%). An electrode twice as thick moved two stacks' barriers by up to 0.07 eV (3%), and Quantum ESPRESSO matched VASP's PBEsol barriers to a mean of 0.01 eV (under 1%). Faces of nearly the same energy can have very different barriers, and the search can miss a lower one. Between HfO₂, Hf₀.₅Zr₀.₅O₂ and ZrO₂ on one electrode, beyond the usual shift between those films, 30% of the barriers differed by over 0.25 eV (14% of their mean), and the worst by 2.5 eV, which can reverse the change on switching. So such a difference may come from the face that was found, and not from the film or electrode."], "members": [{"member": "HfO₂", "note": "Its cell has 79 Å², with an electrode strained by up to 1%.", "HSE06's edges on r²SCAN+rVV10's line-up": 1.68}, {"member": "Hf₀.₅Zr₀.₅O₂", "note": "Its cell has 79 Å², with an electrode strained by up to 1%. The film is reconstructed at the face that the polarisation points towards, which can move a barrier by several tenths of an eV. It has doubts on spin.", "HSE06's edges on r²SCAN+rVV10's line-up": 0.83}, {"member": "ZrO₂", "note": "Its cell has 80 Å², with an electrode strained by up to 2%. The film is reconstructed at the face that the polarisation points towards, which can move a barrier by several tenths of an eV. It has doubts on carriers that may spill into the film in r²SCAN+rVV10 and a barrier that electrons in the film probably pin.", "HSE06's edges on r²SCAN+rVV10's line-up": 0.62}]}, {"quantity": "the electron barrier at the top electrode, with the polarisation pointing towards it, in eV", "methods_and_checks": ["Each is a shorted, periodic stack at 0 K, relaxed in r²SCAN+rVV10 in VASP from one domain, with interfaces that the learned potential PET-MAD proposed. The other methods are single points on that structure. The electrodes are strained onto the film, by amounts and in cells that can differ between members. An alloy is one ordered arrangement. A stack with an electrode of pure Fe, Co or Ni has collinear spin, and any other has no spin, even if it's magnetic. A barrier is the distance from the Fermi level to the film's band edge, extrapolated to its outermost cations along the straight line of the electrostatic potential at its middle's atoms, whose slope is the field. In a polar (001) fluorite that line is fitted with a tail from each face, which falls to 31% a plane, so its field is the one that the middle would have without the faces' distortions. These ideal interfaces miss our marks against measured ones, which are rough, oxidised and full of defects. Our 52 barriers with HSE06's edges are a mean of 0.6 eV (28%) off, counting three that we couldn't calculate as wholly wrong, and their changes between electrodes 0.47 eV (94%), with 71% of signs right. In GaN the Fermi level always came out too near the valence band, by up to 1.2 eV. In our own tests, HSE06 in the whole stack differed from its edges alone by a mean of 0.15 eV, and by up to 0.7 (25%). An electrode twice as thick moved two stacks' barriers by up to 0.07 eV (3%), and Quantum ESPRESSO matched VASP's PBEsol barriers to a mean of 0.01 eV (under 1%). Faces of nearly the same energy can have very different barriers, and the search can miss a lower one. Between HfO₂, Hf₀.₅Zr₀.₅O₂ and ZrO₂ on one electrode, beyond the usual shift between those films, 30% of the barriers differed by over 0.25 eV (14% of their mean), and the worst by 2.5 eV, which can reverse the change on switching. So such a difference may come from the face that was found, and not from the film or electrode."], "members": [{"member": "HfO₂", "note": "Its cell has 79 Å², with an electrode strained by up to 1%.", "r²SCAN+rVV10": 1.26, "PBEsol": 1.08, "LDA": 1.02, "RPBE": 1.18, "TASK": 1.62}, {"member": "Hf₀.₅Zr₀.₅O₂", "note": "Its cell has 79 Å², with an electrode strained by up to 1%. The film is reconstructed at the face that the polarisation points towards, which can move a barrier by several tenths of an eV. It has doubts on spin.", "r²SCAN+rVV10": 0.41, "PBEsol": 0.33, "LDA": 0.33, "RPBE": 0.35, "TASK": 0.5}, {"member": "ZrO₂", "note": "Its cell has 80 Å², with an electrode strained by up to 2%. The film is reconstructed at the face that the polarisation points towards, which can move a barrier by several tenths of an eV. It has doubts on carriers that may spill into the film in r²SCAN+rVV10 and a barrier that electrons in the film probably pin.", "r²SCAN+rVV10": 0.21, "PBEsol": 0.21, "LDA": 0.21, "RPBE": 0.18, "TASK": 0.11}], "agreement": {"margin": 0.05, "all methods": {"on_each_member's_sign": {"agree": 3, "disagree": 0}, "on_each_pair's_order": {"agree": 3, "disagree": 0}}, "PBEsol against r²SCAN+rVV10": {"on_each_member's_sign": {"agree": 3, "disagree": 0}, "on_each_pair's_order": {"agree": 3, "disagree": 0}, "mean_difference": -0.0867, "mean_absolute_difference_as_percent_of_the_mean_size": 13.8, "mean_absolute_difference_in_changes_between_members_as_percent_of_their_mean_size": 17.1}, "LDA against r²SCAN+rVV10": {"on_each_member's_sign": {"agree": 3, "disagree": 0}, "on_each_pair's_order": {"agree": 3, "disagree": 0}, "mean_difference": -0.107, "mean_absolute_difference_as_percent_of_the_mean_size": 17.0, "mean_absolute_difference_in_changes_between_members_as_percent_of_their_mean_size": 22.9}, "RPBE against r²SCAN+rVV10": {"on_each_member's_sign": {"agree": 3, "disagree": 0}, "on_each_pair's_order": {"agree": 3, "disagree": 0}, "mean_difference": -0.0567, "mean_absolute_difference_as_percent_of_the_mean_size": 9.0, "mean_absolute_difference_in_changes_between_members_as_percent_of_their_mean_size": 4.8}, "TASK against r²SCAN+rVV10": {"on_each_member's_sign": {"agree": 3, "disagree": 0}, "on_each_pair's_order": {"agree": 3, "disagree": 0}, "mean_difference": 0.117, "mean_absolute_difference_as_percent_of_the_mean_size": 29.3, "mean_absolute_difference_in_changes_between_members_as_percent_of_their_mean_size": 43.8}}}, {"quantity": "the electron barrier at the top electrode, with the polarisation pointing away from it, with HSE06's band edges, in eV", "methods_and_checks": ["Each is a shorted, periodic stack at 0 K, relaxed in r²SCAN+rVV10 in VASP from one domain, with interfaces that the learned potential PET-MAD proposed. The other methods are single points on that structure. The electrodes are strained onto the film, by amounts and in cells that can differ between members. An alloy is one ordered arrangement. A stack with an electrode of pure Fe, Co or Ni has collinear spin, and any other has no spin, even if it's magnetic. A barrier is the distance from the Fermi level to the film's band edge, extrapolated to its outermost cations along the straight line of the electrostatic potential at its middle's atoms, whose slope is the field. In a polar (001) fluorite that line is fitted with a tail from each face, which falls to 31% a plane, so its field is the one that the middle would have without the faces' distortions. The values with HSE06's edges are r²SCAN+rVV10's, moved by HSE06's shift of the edge in the film's bulk, so for one bulk their changes are r²SCAN+rVV10's own. These ideal interfaces miss our marks against measured ones, which are rough, oxidised and full of defects. Our 52 barriers with HSE06's edges are a mean of 0.6 eV (28%) off, counting three that we couldn't calculate as wholly wrong, and their changes between electrodes 0.47 eV (94%), with 71% of signs right. In GaN the Fermi level always came out too near the valence band, by up to 1.2 eV. In our own tests, HSE06 in the whole stack differed from its edges alone by a mean of 0.15 eV, and by up to 0.7 (25%). An electrode twice as thick moved two stacks' barriers by up to 0.07 eV (3%), and Quantum ESPRESSO matched VASP's PBEsol barriers to a mean of 0.01 eV (under 1%). Faces of nearly the same energy can have very different barriers, and the search can miss a lower one. Between HfO₂, Hf₀.₅Zr₀.₅O₂ and ZrO₂ on one electrode, beyond the usual shift between those films, 30% of the barriers differed by over 0.25 eV (14% of their mean), and the worst by 2.5 eV, which can reverse the change on switching. So such a difference may come from the face that was found, and not from the film or electrode."], "members": [{"member": "HfO₂", "note": "Its cell has 79 Å², with an electrode strained by up to 1%.", "HSE06's edges on r²SCAN+rVV10's line-up": 1.61}, {"member": "Hf₀.₅Zr₀.₅O₂", "note": "Its cell has 79 Å², with an electrode strained by up to 1%. The film is reconstructed at the face that the polarisation points towards, which can move a barrier by several tenths of an eV. It has doubts on spin.", "HSE06's edges on r²SCAN+rVV10's line-up": 1.31}, {"member": "ZrO₂", "note": "Its cell has 80 Å², with an electrode strained by up to 2%. The film is reconstructed at the face that the polarisation points towards, which can move a barrier by several tenths of an eV. It has doubts on carriers that may spill into the film in r²SCAN+rVV10 and a barrier that electrons in the film probably pin.", "HSE06's edges on r²SCAN+rVV10's line-up": 1.31}]}, {"quantity": "the electron barrier at the top electrode, with the polarisation pointing away from it, in eV", "methods_and_checks": ["Each is a shorted, periodic stack at 0 K, relaxed in r²SCAN+rVV10 in VASP from one domain, with interfaces that the learned potential PET-MAD proposed. The other methods are single points on that structure. The electrodes are strained onto the film, by amounts and in cells that can differ between members. An alloy is one ordered arrangement. A stack with an electrode of pure Fe, Co or Ni has collinear spin, and any other has no spin, even if it's magnetic. A barrier is the distance from the Fermi level to the film's band edge, extrapolated to its outermost cations along the straight line of the electrostatic potential at its middle's atoms, whose slope is the field. In a polar (001) fluorite that line is fitted with a tail from each face, which falls to 31% a plane, so its field is the one that the middle would have without the faces' distortions. These ideal interfaces miss our marks against measured ones, which are rough, oxidised and full of defects. Our 52 barriers with HSE06's edges are a mean of 0.6 eV (28%) off, counting three that we couldn't calculate as wholly wrong, and their changes between electrodes 0.47 eV (94%), with 71% of signs right. In GaN the Fermi level always came out too near the valence band, by up to 1.2 eV. In our own tests, HSE06 in the whole stack differed from its edges alone by a mean of 0.15 eV, and by up to 0.7 (25%). An electrode twice as thick moved two stacks' barriers by up to 0.07 eV (3%), and Quantum ESPRESSO matched VASP's PBEsol barriers to a mean of 0.01 eV (under 1%). Faces of nearly the same energy can have very different barriers, and the search can miss a lower one. Between HfO₂, Hf₀.₅Zr₀.₅O₂ and ZrO₂ on one electrode, beyond the usual shift between those films, 30% of the barriers differed by over 0.25 eV (14% of their mean), and the worst by 2.5 eV, which can reverse the change on switching. So such a difference may come from the face that was found, and not from the film or electrode."], "members": [{"member": "HfO₂", "note": "Its cell has 79 Å², with an electrode strained by up to 1%.", "r²SCAN+rVV10": 1.18, "PBEsol": 0.99, "LDA": 0.93, "RPBE": 1.09, "TASK": 1.55}, {"member": "Hf₀.₅Zr₀.₅O₂", "note": "Its cell has 79 Å², with an electrode strained by up to 1%. The film is reconstructed at the face that the polarisation points towards, which can move a barrier by several tenths of an eV. It has doubts on spin.", "r²SCAN+rVV10": 0.89, "PBEsol": 0.75, "LDA": 0.71, "RPBE": 0.78, "TASK": 1.12}, {"member": "ZrO₂", "note": "Its cell has 80 Å², with an electrode strained by up to 2%. The film is reconstructed at the face that the polarisation points towards, which can move a barrier by several tenths of an eV. It has doubts on carriers that may spill into the film in r²SCAN+rVV10 and a barrier that electrons in the film probably pin.", "r²SCAN+rVV10": 0.9, "PBEsol": 0.77, "LDA": 0.75, "RPBE": 0.79, "TASK": 1.07}], "agreement": {"margin": 0.05, "all methods": {"on_each_member's_sign": {"agree": 3, "disagree": 0}, "on_each_pair's_order": {"agree": 2, "disagree": 0, "too_close_to_tell": 1}}, "PBEsol against r²SCAN+rVV10": {"on_each_member's_sign": {"agree": 3, "disagree": 0}, "on_each_pair's_order": {"agree": 2, "disagree": 0, "too_close_to_tell": 1}, "mean_difference": -0.153, "mean_absolute_difference_as_percent_of_the_mean_size": 15.5, "mean_absolute_difference_in_changes_between_members_as_percent_of_their_mean_size": 20.7}, "LDA against r²SCAN+rVV10": {"on_each_member's_sign": {"agree": 3, "disagree": 0}, "on_each_pair's_order": {"agree": 2, "disagree": 0, "too_close_to_tell": 1}, "mean_difference": -0.193, "mean_absolute_difference_as_percent_of_the_mean_size": 19.5, "mean_absolute_difference_in_changes_between_members_as_percent_of_their_mean_size": 34.5}, "RPBE against r²SCAN+rVV10": {"on_each_member's_sign": {"agree": 3, "disagree": 0}, "on_each_pair's_order": {"agree": 2, "disagree": 0, "too_close_to_tell": 1}, "mean_difference": -0.103, "mean_absolute_difference_as_percent_of_the_mean_size": 10.4, "mean_absolute_difference_in_changes_between_members_as_percent_of_their_mean_size": 6.9}, "TASK against r²SCAN+rVV10": {"on_each_member's_sign": {"agree": 3, "disagree": 0}, "on_each_pair's_order": {"agree": 2, "disagree": 0, "too_close_to_tell": 1}, "mean_difference": 0.257, "mean_absolute_difference_as_percent_of_the_mean_size": 25.9, "mean_absolute_difference_in_changes_between_members_as_percent_of_their_mean_size": 69.0}}}, {"quantity": "the upward polarisation in the film's middle, as a share of the bulk's at the same strain, after relaxing from the upward state", "methods_and_checks": ["Each is a shorted, periodic stack at 0 K, relaxed in r²SCAN+rVV10 in VASP from one domain, with interfaces that the learned potential PET-MAD proposed. The other methods are single points on that structure. The electrodes are strained onto the film, by amounts and in cells that can differ between members. An alloy is one ordered arrangement. A stack with an electrode of pure Fe, Co or Ni has collinear spin, and any other has no spin, even if it's magnetic. The barriers' changes on switching also miss our mark. Eight are a mean of 0.7 eV (130%) from measured ones, which is worse than guessing no change. SrRuO₃'s screening length on BaTiO₃ is 2.1 and 3.4 times two measured ones. An electrode twice as thick moved two stacks' changes by 0.05 eV (14 and 10%). Faces of nearly the same energy can have very different barriers, and the search can miss a lower one. Between HfO₂, Hf₀.₅Zr₀.₅O₂ and ZrO₂ on one electrode, beyond the usual shift between those films, 30% of the barriers differed by over 0.25 eV (14% of their mean), and the worst by 2.5 eV, which can reverse the change on switching. So such a difference may come from the face that was found, and not from the film or electrode."], "members": [{"member": "HfO₂", "note": "Its cell has 79 Å², with an electrode strained by up to 1%.", "r²SCAN+rVV10": 1.01}, {"member": "Hf₀.₅Zr₀.₅O₂", "note": "Its cell has 79 Å², with an electrode strained by up to 1%. The film is reconstructed at the face that the polarisation points towards, which can move a barrier by several tenths of an eV. It has doubts on spin.", "r²SCAN+rVV10": 0.93}, {"member": "ZrO₂", "note": "Its cell has 80 Å², with an electrode strained by up to 2%. The film is reconstructed at the face that the polarisation points towards, which can move a barrier by several tenths of an eV. It has doubts on carriers that may spill into the film in r²SCAN+rVV10 and a barrier that electrons in the film probably pin.", "r²SCAN+rVV10": 0.89}]}, {"quantity": "the top electrode's electron barrier with the polarisation pointing away from it, less that with it pointing towards it, in eV", "methods_and_checks": ["Each is a shorted, periodic stack at 0 K, relaxed in r²SCAN+rVV10 in VASP from one domain, with interfaces that the learned potential PET-MAD proposed. The other methods are single points on that structure. The electrodes are strained onto the film, by amounts and in cells that can differ between members. An alloy is one ordered arrangement. A stack with an electrode of pure Fe, Co or Ni has collinear spin, and any other has no spin, even if it's magnetic. A barrier is the distance from the Fermi level to the film's band edge, extrapolated to its outermost cations along the straight line of the electrostatic potential at its middle's atoms, whose slope is the field. In a polar (001) fluorite that line is fitted with a tail from each face, which falls to 31% a plane, so its field is the one that the middle would have without the faces' distortions. A cubic electrode on a perovskite starts from one registry in both polarities, and otherwise each polarity has its own lowest interfaces. A change in their bonding can outweigh the imperfect screening, and reverse the sign. The barriers' changes on switching also miss our mark. Eight are a mean of 0.7 eV (130%) from measured ones, which is worse than guessing no change. SrRuO₃'s screening length on BaTiO₃ is 2.1 and 3.4 times two measured ones. An electrode twice as thick moved two stacks' changes by 0.05 eV (14 and 10%). Faces of nearly the same energy can have very different barriers, and the search can miss a lower one. Between HfO₂, Hf₀.₅Zr₀.₅O₂ and ZrO₂ on one electrode, beyond the usual shift between those films, 30% of the barriers differed by over 0.25 eV (14% of their mean), and the worst by 2.5 eV, which can reverse the change on switching. So such a difference may come from the face that was found, and not from the film or electrode."], "members": [{"member": "HfO₂", "note": "Its cell has 79 Å², with an electrode strained by up to 1%.", "r²SCAN+rVV10": -0.07, "PBEsol": -0.09, "LDA": -0.09, "RPBE": -0.09, "TASK": -0.07}, {"member": "Hf₀.₅Zr₀.₅O₂", "note": "Its cell has 79 Å², with an electrode strained by up to 1%. The film is reconstructed at the face that the polarisation points towards, which can move a barrier by several tenths of an eV. It has doubts on spin.", "r²SCAN+rVV10": 0.48, "PBEsol": 0.42, "LDA": 0.37, "RPBE": 0.43, "TASK": 0.61}, {"member": "ZrO₂", "note": "Its cell has 80 Å², with an electrode strained by up to 2%. The film is reconstructed at the face that the polarisation points towards, which can move a barrier by several tenths of an eV. It has doubts on carriers that may spill into the film in r²SCAN+rVV10 and a barrier that electrons in the film probably pin.", "r²SCAN+rVV10": 0.69, "PBEsol": 0.55, "LDA": 0.53, "RPBE": 0.61, "TASK": 0.96}], "agreement": {"margin": 0.05, "all methods": {"on_each_member's_sign": {"agree": 3, "disagree": 0}, "on_each_pair's_order": {"agree": 3, "disagree": 0}}, "PBEsol against r²SCAN+rVV10": {"on_each_member's_sign": {"agree": 3, "disagree": 0}, "on_each_pair's_order": {"agree": 3, "disagree": 0}, "mean_difference": -0.0733, "mean_absolute_difference_as_percent_of_the_mean_size": 17.7, "mean_absolute_difference_in_changes_between_members_as_percent_of_their_mean_size": 15.8}, "LDA against r²SCAN+rVV10": {"on_each_member's_sign": {"agree": 3, "disagree": 0}, "on_each_pair's_order": {"agree": 3, "disagree": 0}, "mean_difference": -0.0967, "mean_absolute_difference_as_percent_of_the_mean_size": 23.4, "mean_absolute_difference_in_changes_between_members_as_percent_of_their_mean_size": 18.4}, "RPBE against r²SCAN+rVV10": {"on_each_member's_sign": {"agree": 3, "disagree": 0}, "on_each_pair's_order": {"agree": 3, "disagree": 0}, "mean_difference": -0.05, "mean_absolute_difference_as_percent_of_the_mean_size": 12.1, "mean_absolute_difference_in_changes_between_members_as_percent_of_their_mean_size": 7.9}, "TASK against r²SCAN+rVV10": {"on_each_member's_sign": {"agree": 3, "disagree": 0}, "on_each_pair's_order": {"agree": 3, "disagree": 0}, "mean_difference": 0.133, "mean_absolute_difference_as_percent_of_the_mean_size": 32.3, "mean_absolute_difference_in_changes_between_members_as_percent_of_their_mean_size": 35.5}}}, {"quantity": "the top electrode's effective screening length, in Å", "methods_and_checks": ["Each is a shorted, periodic stack at 0 K, relaxed in r²SCAN+rVV10 in VASP from one domain, with interfaces that the learned potential PET-MAD proposed. The other methods are single points on that structure. The electrodes are strained onto the film, by amounts and in cells that can differ between members. An alloy is one ordered arrangement. A stack with an electrode of pure Fe, Co or Ni has collinear spin, and any other has no spin, even if it's magnetic. A barrier is the distance from the Fermi level to the film's band edge, extrapolated to its outermost cations along the straight line of the electrostatic potential at its middle's atoms, whose slope is the field. In a polar (001) fluorite that line is fitted with a tail from each face, which falls to 31% a plane, so its field is the one that the middle would have without the faces' distortions. The effective screening length is ε₀ times the barrier's change on switching, over the displacement field's. A cubic electrode on a perovskite starts from one registry in both polarities, and otherwise each polarity has its own lowest interfaces. A change in their bonding can outweigh the imperfect screening, and reverse the sign. The barriers' changes on switching also miss our mark. Eight are a mean of 0.7 eV (130%) from measured ones, which is worse than guessing no change. SrRuO₃'s screening length on BaTiO₃ is 2.1 and 3.4 times two measured ones. An electrode twice as thick moved two stacks' changes by 0.05 eV (14 and 10%). Faces of nearly the same energy can have very different barriers, and the search can miss a lower one. Between HfO₂, Hf₀.₅Zr₀.₅O₂ and ZrO₂ on one electrode, beyond the usual shift between those films, 30% of the barriers differed by over 0.25 eV (14% of their mean), and the worst by 2.5 eV, which can reverse the change on switching. So such a difference may come from the face that was found, and not from the film or electrode."], "members": [{"member": "HfO₂", "note": "Its cell has 79 Å², with an electrode strained by up to 1%.", "r²SCAN+rVV10": -0.006}, {"member": "Hf₀.₅Zr₀.₅O₂", "note": "Its cell has 79 Å², with an electrode strained by up to 1%. The film is reconstructed at the face that the polarisation points towards, which can move a barrier by several tenths of an eV. It has doubts on spin.", "r²SCAN+rVV10": 0.042}, {"member": "ZrO₂", "note": "Its cell has 80 Å², with an electrode strained by up to 2%. The film is reconstructed at the face that the polarisation points towards, which can move a barrier by several tenths of an eV. It has doubts on carriers that may spill into the film in r²SCAN+rVV10 and a barrier that electrons in the film probably pin.", "r²SCAN+rVV10": 0.066}]}, {"quantity": "the field along the polarisation, in MV/cm", "methods_and_checks": ["Each is a shorted, periodic stack at 0 K, relaxed in r²SCAN+rVV10 in VASP from one domain, with interfaces that the learned potential PET-MAD proposed. The other methods are single points on that structure. The electrodes are strained onto the film, by amounts and in cells that can differ between members. An alloy is one ordered arrangement. A stack with an electrode of pure Fe, Co or Ni has collinear spin, and any other has no spin, even if it's magnetic. A barrier is the distance from the Fermi level to the film's band edge, extrapolated to its outermost cations along the straight line of the electrostatic potential at its middle's atoms, whose slope is the field. In a polar (001) fluorite that line is fitted with a tail from each face, which falls to 31% a plane, so its field is the one that the middle would have without the faces' distortions. A cubic electrode on a perovskite starts from one registry in both polarities, and otherwise each polarity has its own lowest interfaces. A change in their bonding can outweigh the imperfect screening, and reverse the sign. The barriers' changes on switching also miss our mark. Eight are a mean of 0.7 eV (130%) from measured ones, which is worse than guessing no change. SrRuO₃'s screening length on BaTiO₃ is 2.1 and 3.4 times two measured ones. An electrode twice as thick moved two stacks' changes by 0.05 eV (14 and 10%). Faces of nearly the same energy can have very different barriers, and the search can miss a lower one. Between HfO₂, Hf₀.₅Zr₀.₅O₂ and ZrO₂ on one electrode, beyond the usual shift between those films, 30% of the barriers differed by over 0.25 eV (14% of their mean), and the worst by 2.5 eV, which can reverse the change on switching. So such a difference may come from the face that was found, and not from the film or electrode."], "members": [{"member": "HfO₂", "note": "Its cell has 79 Å², with an electrode strained by up to 1%.", "r²SCAN+rVV10": 0.33, "PBEsol": 0.4, "LDA": 0.4, "RPBE": 0.38, "TASK": 0.29}, {"member": "Hf₀.₅Zr₀.₅O₂", "note": "Its cell has 79 Å², with an electrode strained by up to 1%. The film is reconstructed at the face that the polarisation points towards, which can move a barrier by several tenths of an eV. It has doubts on spin.", "r²SCAN+rVV10": -2.13, "PBEsol": -1.88, "LDA": -1.67, "RPBE": -1.89, "TASK": -2.73}, {"member": "ZrO₂", "note": "Its cell has 80 Å², with an electrode strained by up to 2%. The film is reconstructed at the face that the polarisation points towards, which can move a barrier by several tenths of an eV. It has doubts on carriers that may spill into the film in r²SCAN+rVV10 and a barrier that electrons in the film probably pin.", "r²SCAN+rVV10": -3.06, "PBEsol": -2.44, "LDA": -2.35, "RPBE": -2.7, "TASK": -4.23}], "agreement": {"margin": 0.3, "all methods": {"on_each_member's_sign": {"agree": 2, "disagree": 0, "too_close_to_tell": 1}, "on_each_pair's_order": {"agree": 3, "disagree": 0}}, "PBEsol against r²SCAN+rVV10": {"on_each_member's_sign": {"agree": 3, "disagree": 0}, "on_each_pair's_order": {"agree": 3, "disagree": 0}, "mean_difference": 0.313, "mean_absolute_difference_as_percent_of_the_mean_size": 17.0, "mean_absolute_difference_in_changes_between_members_as_percent_of_their_mean_size": 16.2}, "LDA against r²SCAN+rVV10": {"on_each_member's_sign": {"agree": 3, "disagree": 0}, "on_each_pair's_order": {"agree": 3, "disagree": 0}, "mean_difference": 0.413, "mean_absolute_difference_as_percent_of_the_mean_size": 22.5, "mean_absolute_difference_in_changes_between_members_as_percent_of_their_mean_size": 18.9}, "RPBE against r²SCAN+rVV10": {"on_each_member's_sign": {"agree": 3, "disagree": 0}, "on_each_pair's_order": {"agree": 3, "disagree": 0}, "mean_difference": 0.217, "mean_absolute_difference_as_percent_of_the_mean_size": 11.8, "mean_absolute_difference_in_changes_between_members_as_percent_of_their_mean_size": 9.1}, "TASK against r²SCAN+rVV10": {"on_each_member's_sign": {"agree": 2, "disagree": 0, "too_close_to_tell": 1}, "on_each_pair's_order": {"agree": 3, "disagree": 0}, "mean_difference": -0.603, "mean_absolute_difference_as_percent_of_the_mean_size": 32.8, "mean_absolute_difference_in_changes_between_members_as_percent_of_their_mean_size": 33.3}}}]}